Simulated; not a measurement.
{"formula": "Th2PbC", "space_group": "R-3m", "property": "relaxed structure and formation energy", "method": {"name": "r²SCAN", "program": "our DFT code", "known_error": "On alloys and other crystals with few anions or none in our tests, it missed measured formation enthalpies by 0.05 eV per atom and volumes by 1.5% on average. Its competing phases and elements may have used any of our builds. Put on one zero, their energies agreed within 0.13 meV per atom in nine of ten, but about one magnetic run in fifty ended in another state."}, "notes": ["A learned potential took the relaxation's first steps, and DFT finished it. No distortion of lower symmetry was looked for, except any that an order of spins or orbitals brings, so the crystal may be unstable against one.", "The values with spin–orbit coupling rest on a further run, with no atom moved. All the others leave it out. In our tests on ThN and ThTe, the coupling raised the formation energy by 0.01 eV per atom in our DFT code, but by 0.06 and 0.03 in VASP.", "The hull is built from a list of measured and predicted phases of these elements, in the same method. Most of those were relaxed by a learned potential and then loosely by DFT, which in a few left the potential's cell as it was.", "In our tests the cohesive energies of Th to Cm missed by up to 1 eV per atom.", "Without spin–orbit coupling, which lowers free atoms of Tl, Pb, Bi and Po, the cohesive energy is too high.", "The states at the Fermi level are averaged over about 0.1 eV.", "The formation energy is relative to fcc Th, fcc Pb and graphite.", "Our list of phases has no other structure of this formula, so none was compared.", "Thorium has no stable isotope, so this crystal is radioactive."], "structure": {"cell": {"a": 3.768, "c": 24.948}, "sites": [["Th", "6c", 0, 0, 0.224], ["Pb", "3a", 0, 0, 0], ["C", "3b", 0, 0, 0.5]], "relaxed_in": "r²SCAN", "before_relaxation": {"source": "a calculated one from the Alexandria database", "space_group": "R-3m", "cell": {"a": 3.741, "c": 25.397}, "sites": [["Th", "6c", 0, 0, 0.2233], ["Pb", "3a", 0, 0, 0], ["C", "3b", 0, 0, 0.5]]}}, "values": {"formation_energy_eV_per_atom": -0.503, "energy_above_hull_meV_per_atom": 8, "cohesive_energy_eV_per_atom": 6.08, "band_gap_eV": 0.0, "states_at_fermi_level_per_eV_per_atom": 0.5, "unenhanced_sommerfeld_coefficient_mJ_per_K2_per_mol_of_atoms": 1.17, "density_g_per_cm3": 11.09, "volume_Å3_per_atom": 25.57, "magnetic_order": "none", "formation_energy_with_spin_orbit_eV_per_atom": -0.53, "band_gap_with_spin_orbit_eV": 0.0, "states_at_fermi_level_with_spin_orbit_per_eV_per_atom": 0.53, "dimensions_of_bonding": 3, "is_polar": false, "nearest_neighbours_Å": {"Th–C": 2.6, "Th–Pb": 3.49}, "neighbours": {"Th": "3 C at 2.60 Å, 3 Pb at 3.49 Å and 9 Th (3 at 3.60 and 6 at 3.77 Å)", "Pb": "6 Th at 3.49 Å and 6 Pb at 3.77 Å [cuboctahedron]", "C": "6 Th at 2.60 Å [CTh₆ octahedron]"}, "lowest_mixture_of_other_formulas": [{"formula": "Th5Pb3C", "space_group": "P6_3/mcm", "share_of_atoms": 0.45, "formation_energy_eV_per_atom": -0.542, "structure_is_from": "Alexandria"}, {"formula": "Th3PbC2", "space_group": "P6_3/mmc", "share_of_atoms": 0.3, "formation_energy_eV_per_atom": -0.497, "structure_is_from": "OQMD"}, {"formula": "Th2PbC2", "space_group": "C2/c", "share_of_atoms": 0.25, "formation_energy_eV_per_atom": -0.474, "structure_is_by_analogy": true}], "energy_above_that_mixture_meV_per_atom": 8}, "notes_on_the_results": {"notes": ["Through its 3 C, Th shares edges with 3 Th, and corners with 9 Th (Th–C–Th 93 to 180°). That count leaves out Pb.", "The relaxed crystal is itself among the listed phases, one from Alexandria.", "No lower state came from starting with parallel spins."]}, "run_times": {"relaxation_and_ground_state": ["The learned potential PET-MAD, first guess at the structure, which DFT may not use (4 atoms): 20 s on 4 vCPUs (AMD EPYC).", "Our DFT code, r²SCAN single point, 4 runs (4 atoms): from 4 s (100 k-points, spin-polarised) to 17 s (432 k-points, spin-polarised, light settings) on 4 vCPUs, summing to 31 s.", "Our DFT code, r²SCAN relaxation, 2 runs (4 atoms): 10 s (400 k-points, 4 steps) and 24 s (2,700 k-points, 5 steps) on 4 vCPUs.", "Our DFT code, r²SCAN single point with band energies (4 atoms, 512 k-points, bands at 267 k-points): 18 s on 4 vCPUs (Intel Xeon 6975P-C).", "Our DFT code, r²SCAN single point with density of states (4 atoms, 1,350 k-points): 8 s on 4 vCPUs (AMD EPYC 9R45).", "Our DFT code, r²SCAN+SOC single point with density of states (4 atoms, 1,350 k-points): 63 s on 4 vCPUs (Intel Xeon Platinum 8259CL).", "Together these used 12 vCPU-minutes."]}}